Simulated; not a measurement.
{"material": "amorphous Ta₀.₆Mg₀.₄O₁.₉ on Si", "family": "amorphous insulators on silicon, germanium and other cubic channels", "design": {"channel": "Si", "host": "Ta", "guest": "Mg", "share": 0.4, "nitrogen": 0}, "what": "one cell of amorphous Ta₀.₆Mg₀.₄O₁.₉", "formula": "Mg15Ta22O70", "method": "Quenched from the melt with the learned potential PET-MAD, which also gave the vibrations, and relaxed with its cell in r²SCAN (our DFT code). The gap with vibrations is from one snapshot, so its difference from the gap at rest is noisy. A gap is at Γ. It passes over one filled level for every 20 anions, and up to as many empty ones that are spread over fewer than ten atoms. The optical permittivity is from r²SCAN in VASP.", "check_against_measurements": {"summary": "This method failed its check, against internal photoemission from one group on 12 channels and photoemission from seven groups on silicon. Between channels, a change in the insulator's conduction edge over the channel's valence edge was 0.68 eV off (root mean square), where 0.5 was allowed and predicting no change gives 0.70. A change of insulator was 0.69 eV off for electrons, against 0.64, and 0.87 for holes, against 0.92. Without silica, both were about twice as far off as predicting no change. Against internal photoemission, the conduction edges of insulators other than silica lay 0.5 eV too low on silicon, on average, and 0.5 eV too high on germanium. Barriers for holes were 0.7 eV too high on average, and Al₂O₃'s and HfO₂'s on silicon 0.9 to 2.3 eV too high. Nine of the alloy channels weren't compared, SiGe among them. The channel's gap, which the barrier for electrons subtracts, is unchecked, as are the density, the permittivity and the bonds.", "properties": {}}, "caveats": ["By our own rule, a cell is partly crystallised if its cations' strongest Bragg peak is over half a perfect crystal's. Glassy ones have 0.15 to 0.4 of it, and some lie between.", "The hybrid's gaps of these glasses can miss those of real films by about 2 eV either way. Silica's is 9.9 eV against a measured 8.9 (Afanas'ev and Stesmans, 2000)."], "quench_ps": 14.4, "partly_crystallised": false, "density_g_cm3": 5.775, "optical_permittivity_zz": 3.411, "gap_ev": {"r2scan": 4.33, "hse06": 5.441, "dielectric_dependent_pbe0": 6.624, "dielectric_dependent_pbe0_with_vibrations": 6.271}, "cations": {"Mg": {"anions_around": 4.533, "median_bond_angstrom": 2.006}, "Ta": {"anions_around": 5.455, "median_bond_angstrom": 1.955}}, "largest_force_left_ev_angstrom": 0.062, "structure_from_learned_potential": {"lattice_angstrom": [[11.64, 0.0, 0.0], [0.0, 11.64, 0.0], [0.0, 0.0, 11.64]], "sites_fractional": [["Ta", 0.5226, 0.5946, 0.0223], ["Ta", 0.4207, 0.3025, 0.3888], ["Mg", 0.5949, 0.3242, 0.1351], ["O", 0.9834, 0.9529, 0.9805], ["O", 0.1858, 0.6473, 0.7618], ["Ta", 0.9031, 0.8993, 0.8391], ["O", 0.5393, 0.9334, 0.8639], ["Ta", 0.1691, 0.2891, 0.6115], ["O", 0.1963, 0.4867, 0.6187], ["O", 0.0182, 0.9367, 0.7216], ["O", 0.2828, 0.6342, 0.4773], ["Ta", 0.3537, 0.512, 0.5479], ["O", 0.3847, 0.547, 0.0927], ["Ta", 0.322, 0.0377, 0.5386], ["O", 0.0782, 0.6965, 0.082], ["O", 0.9072, 0.962, 0.484], ["O", 0.0731, 0.1678, 0.5992], ["O", 0.2098, 0.9371, 0.6145], ["O", 0.6686, 0.9706, 0.3787], ["Ta", 0.26, 0.4482, 0.0341], ["O", 0.0429, 0.3712, 0.7039], ["Mg", 0.3608, 0.7515, 0.39], ["O", 0.5443, 0.5234, 0.8801], ["O", 0.2682, 0.8609, 0.0111], ["O", 0.4605, 0.997, 0.6001], ["Ta", 0.9001, 0.2637, 0.2034], ["Ta", 0.2286, 0.9496, 0.2872], ["Ta", 0.6046, 0.5412, 0.7237], ["O", 0.6262, 0.7225, 0.048], ["Mg", 0.633, 0.8004, 0.8988], ["Mg", 0.0966, 0.5961, 0.52], ["O", 0.7706, 0.1672, 0.4951], ["O", 0.1704, 0.4912, 0.1662], ["O", 0.1603, 0.0198, 0.413], ["O", 0.0664, 0.2755, 0.1942], ["O", 0.8501, 0.3119, 0.8111], ["Mg", 0.942, 0.0124, 0.1342], ["O", 0.1116, 0.4443, 0.9574], ["O", 0.7303, 0.5191, 0.3601], ["Ta", 0.6693, 0.665, 0.398], ["Mg", 0.3089, 0.1958, 0.8152], ["O", 0.6304, 0.1686, 0.6978], ["O", 0.9842, 0.5408, 0.8228], ["O", 0.9304, 0.3886, 0.3116], ["Mg", 0.981, 0.5452, 0.0087], ["Mg", 0.3193, 0.2147, 0.1766], ["O", 0.5635, 0.2662, 0.4629], ["Mg", 0.5425, 0.912, 0.4716], ["O", 0.9383, 0.5384, 0.5752], ["O", 0.2315, 0.3336, 0.7724], ["Mg", 0.1499, 0.6491, 0.2314], ["O", 0.583, 0.3971, 0.6572], ["O", 0.8628, 0.615, 0.1173], ["O", 0.0808, 0.7478, 0.5859], ["O", 0.8024, 0.3681, 0.5866], ["Ta", 0.1143, 0.3944, 0.3088], ["Ta", 0.8968, 0.4513, 0.7065], ["O", 0.8038, 0.8035, 0.9517], ["O", 0.3229, 0.345, 0.5325], ["O", 0.3629, 0.9204, 0.4073], ["O", 0.7843, 0.7477, 0.4722], ["O", 0.8915, 0.1133, 0.273], ["O", 0.4461, 0.7284, 0.9322], ["Ta", 0.1099, 0.8424, 0.0275], ["O", 0.6594, 0.2773, 0.9841], ["Ta", 0.6674, 0.2673, 0.5855], ["Mg", 0.0503, 0.0082, 0.5578], ["O", 0.8853, 0.1666, 0.0541], ["O", 0.434, 0.577, 0.6749], ["O", 0.0906, 0.5527, 0.3566], ["O", 0.3325, 0.0487, 0.8808], ["O", 0.3632, 0.1541, 0.4255], ["Ta", 0.3813, 0.9, 0.891], ["O", 0.2885, 0.1608, 0.6477], ["Mg", 0.769, 0.4876, 0.1945], ["Mg", 0.3532, 0.6549, 0.8072], ["O", 0.0756, 0.799, 0.8708], ["Mg", 0.8582, 0.4548, 0.4498], ["O", 0.3132, 0.8233, 0.7683], ["Ta", 0.8047, 0.0436, 0.4026], ["O", 0.472, 0.2759, 0.2347], ["O", 0.861, 0.7746, 0.7295], ["O", 0.2448, 0.7815, 0.2717], ["O", 0.694, 0.7213, 0.2507], ["Ta", 0.1418, 0.8156, 0.7094], ["O", 0.2976, 0.514, 0.8858], ["O", 0.6584, 0.6112, 0.5747], ["Ta", 0.1486, 0.4884, 0.7927], ["O", 0.7581, 0.5196, 0.7702], ["O", 0.63, 0.7125, 0.7579], ["O", 0.6158, 0.4958, 0.1127], ["O", 0.1065, 0.3434, 0.4607], ["O", 0.6623, 0.8947, 0.612], ["O", 0.0976, 0.9358, 0.1714], ["O", 0.2693, 0.3328, 0.2994], ["Mg", 0.62, 0.0094, 0.7325], ["O", 0.8796, 0.3953, 0.0575], ["O", 0.3047, 0.0531, 0.1989], ["Ta", 0.8125, 0.282, 0.9606], ["O", 0.7851, 0.9946, 0.8103], ["O", 0.5256, 0.7402, 0.4233], ["O", 0.7449, 0.3088, 0.2135], ["Ta", 0.7361, 0.7586, 0.6339], ["O", 0.4509, 0.4717, 0.4225], ["O", 0.3092, 0.2989, 0.031], ["Ta", 0.7834, 0.7542, 0.1132], ["O", 0.8525, 0.879, 0.1776]]}, "structure_after_r2scan": {"lattice_angstrom": [[11.645, -0.104, 0.063], [-0.104, 11.654, -0.03], [0.063, -0.03, 11.581]], "sites_fractional": [["Ta", 0.5211, 0.5969, 0.0243], ["Ta", 0.421, 0.305, 0.3873], ["Mg", 0.5945, 0.325, 0.1324], ["O", 0.9873, 0.955, 0.9807], ["O", 0.1868, 0.649, 0.7616], ["Ta", 0.9049, 0.9016, 0.8406], ["O", 0.5427, 0.9348, 0.8659], ["Ta", 0.1695, 0.2878, 0.6122], ["O", 0.1985, 0.4876, 0.6193], ["O", 0.0227, 0.9382, 0.7234], ["O", 0.2845, 0.6356, 0.4782], ["Ta", 0.3554, 0.5148, 0.5475], ["O", 0.3825, 0.5472, 0.0945], ["Ta", 0.3257, 0.0403, 0.5392], ["O", 0.0777, 0.6961, 0.0824], ["O", 0.9061, 0.9618, 0.4857], ["O", 0.0746, 0.1648, 0.6012], ["O", 0.2129, 0.9382, 0.6141], ["O", 0.6697, 0.9652, 0.3751], ["Ta", 0.2585, 0.4467, 0.0333], ["O", 0.0427, 0.3716, 0.7026], ["Mg", 0.3607, 0.753, 0.388], ["O", 0.5429, 0.5227, 0.8826], ["O", 0.2686, 0.8624, 0.0119], ["O", 0.4637, 0.0011, 0.5971], ["Ta", 0.8974, 0.2639, 0.2019], ["Ta", 0.2298, 0.9489, 0.2861], ["Ta", 0.6046, 0.54, 0.7259], ["O", 0.6247, 0.7265, 0.0524], ["Mg", 0.632, 0.8015, 0.9016], ["Mg", 0.099, 0.596, 0.522], ["O", 0.7649, 0.1623, 0.4966], ["O", 0.1687, 0.4908, 0.1661], ["O", 0.1585, 0.0169, 0.4111], ["O", 0.0645, 0.2755, 0.1928], ["O", 0.8505, 0.3095, 0.8082], ["Mg", 0.9431, 0.0134, 0.1346], ["O", 0.1104, 0.4439, 0.9575], ["O", 0.7292, 0.5161, 0.3613], ["Ta", 0.6661, 0.6601, 0.4009], ["Mg", 0.3082, 0.1988, 0.8187], ["O", 0.6285, 0.1705, 0.7018], ["O", 0.9847, 0.5399, 0.8223], ["O", 0.9305, 0.3881, 0.3115], ["Mg", 0.9795, 0.5448, 0.0069], ["Mg", 0.318, 0.2153, 0.1748], ["O", 0.562, 0.2685, 0.462], ["Mg", 0.5435, 0.91, 0.472], ["O", 0.9396, 0.5365, 0.5751], ["O", 0.2284, 0.3329, 0.7728], ["Mg", 0.1476, 0.6482, 0.2312], ["O", 0.5809, 0.3961, 0.6592], ["O", 0.8609, 0.614, 0.1143], ["O", 0.0818, 0.7487, 0.5861], ["O", 0.8005, 0.3666, 0.5854], ["Ta", 0.1137, 0.3933, 0.3094], ["Ta", 0.8958, 0.4494, 0.7065], ["O", 0.8041, 0.8049, 0.9516], ["O", 0.3237, 0.3473, 0.5318], ["O", 0.3635, 0.9218, 0.4057], ["O", 0.783, 0.7459, 0.4711], ["O", 0.8882, 0.1141, 0.2731], ["O", 0.4474, 0.7292, 0.9329], ["Ta", 0.1098, 0.8426, 0.0282], ["O", 0.6581, 0.275, 0.9822], ["Ta", 0.6645, 0.2664, 0.5859], ["Mg", 0.0522, 0.0048, 0.5572], ["O", 0.8822, 0.1644, 0.0536], ["O", 0.4357, 0.5785, 0.6759], ["O", 0.0911, 0.5509, 0.3585], ["O", 0.335, 0.0493, 0.8774], ["O", 0.3609, 0.1559, 0.4232], ["Ta", 0.3835, 0.9024, 0.8916], ["O", 0.2908, 0.1629, 0.6487], ["Mg", 0.7661, 0.488, 0.1936], ["Mg", 0.3532, 0.6569, 0.8078], ["O", 0.0737, 0.7978, 0.8709], ["Mg", 0.8575, 0.4555, 0.449], ["O", 0.316, 0.8251, 0.768], ["Ta", 0.8042, 0.0403, 0.4035], ["O", 0.4708, 0.2757, 0.2324], ["O", 0.8624, 0.7782, 0.7279], ["O", 0.244, 0.7811, 0.2706], ["O", 0.6953, 0.715, 0.2527], ["Ta", 0.1439, 0.8161, 0.7101], ["O", 0.2965, 0.5143, 0.885], ["O", 0.6576, 0.6102, 0.5761], ["Ta", 0.1475, 0.489, 0.7925], ["O", 0.7581, 0.5182, 0.7709], ["O", 0.6325, 0.7124, 0.7601], ["O", 0.6142, 0.4974, 0.1116], ["O", 0.1066, 0.3412, 0.4615], ["O", 0.6626, 0.8956, 0.6134], ["O", 0.0971, 0.9357, 0.1721], ["O", 0.2692, 0.3343, 0.2981], ["Mg", 0.6274, 0.0114, 0.7359], ["O", 0.8788, 0.393, 0.054], ["O", 0.3059, 0.0529, 0.196], ["Ta", 0.8113, 0.2779, 0.9584], ["O", 0.7898, 0.9981, 0.8122], ["O", 0.5241, 0.7389, 0.4243], ["O", 0.7435, 0.3104, 0.2115], ["Ta", 0.7364, 0.7609, 0.6342], ["O", 0.4537, 0.4742, 0.4207], ["O", 0.307, 0.2974, 0.0267], ["Ta", 0.7832, 0.753, 0.1141], ["O", 0.8534, 0.8783, 0.1779]]}, "run_times": ["r²SCAN and HSE06 on the channel's crystal in our DFT code (8 atoms): 26 s on 16 vCPUs (Intel Xeon).", "melt, quench and vibrations of the glass with PET-MAD, 6 runs (107 atoms): 2,184 to 2,443 s each on 4 vCPUs (AMD EPYC).", "r²SCAN relaxation of the glass in our DFT code, 6 runs (107 atoms): 145 to 549 s each on 16 vCPUs (AMD EPYC, Intel Xeon).", "levels of the glass in our DFT code, once with HSE06 and twice with dielectric-dependent PBE0, 6 runs (107 atoms): 219 to 254 s each on 16 vCPUs (AMD EPYC).", "melt and quench of the insulator on the channel with PET-MAD, 10 runs (220 atoms): 977 to 1,294 s each on 16 vCPUs (AMD EPYC).", "r²SCAN relaxation of the stack in our DFT code, 10 runs (220 atoms): 113 to 414 s each on 16 vCPUs (AMD EPYC, Intel Xeon)."]}